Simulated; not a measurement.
{"formula": "IrGaB", "space_group": "Cmcm", "property": "electric field gradients and quadrupole couplings", "method": {"name": "r²SCAN", "program": "dft", "known_error": "These runs use's own PAW data, which differ from the ground state's."}, "notes": ["The gradients are for atoms at rest. Vzz is the tensor's principal value of largest size. A coupling is the size of eQVzz/h, for the isotope's tabulated quadrupole moment Q (Stone, IAEA, INDC(NDS)-0833, 2021).", "Spin–orbit coupling is left out, which can move the gradients at and beside Ir. In our tests it moved some heavy elements' by next to nothing, and Bi's in Bi₂Se₃ by over half."], "caution": "Some of these results are doubtful; see the notes after them.", "values": {"sites": {"Ir": {"Vzz_1e21_V_per_m2": -16.1, "asymmetry": 0.36, "Vzz_axis": "along b", "isotope": "191Ir", "quadrupole_coupling_size_MHz": 318, "highest_NQR_line_MHz": 162}, "Ga": {"Vzz_1e21_V_per_m2": -6.16, "asymmetry": 0.16, "isotope": "69Ga", "quadrupole_coupling_size_MHz": 25.5, "highest_NQR_line_MHz": 12.8}, "B": {"Vzz_1e21_V_per_m2": -1.07, "asymmetry": 0.27, "isotope": "11B", "quadrupole_coupling_size_MHz": 1.05, "highest_NQR_line_MHz": 0.534}}}, "structure": {"cell": {"a": 2.864, "b": 18.3, "c": 2.879}, "sites": [["Ir", "4c", 0, 0.163, 0.25], ["Ga", "4c", 0, 0.4366, 0.25], ["B", "4c", 0, 0.7506, 0.25]], "relaxed_in": "r²SCAN", "starting_structure": "a calculated one from the Alexandria database"}, "ground_state": {"method": "r²SCAN", "program": "dft", "energy_above_hull_meV_per_atom": 85, "magnetic_order": "none"}, "notes_on_the_results": {"notes": ["By Löwdin's projections in the DFT code, Ir's d orbitals hold 7.84 electrons, and dxy + dx²−y² − (dxz + dyz)/2 − dz² is +0.11, with z along the axis of Vzz. These counts move charge from anions to cations, so they compare only between sites with like neighbours, and to about 0.03 electron. A positive imbalance makes Vzz more positive, but uneven p orbitals, which aren't counted, often outweigh it.", "The gradient at Ir is less sure than the known error says.", "At Ga and B, a coarser mesh of k-points may change the gradient by up to a quarter, or by 0.04 × 10²¹ V/m² where it is small."]}, "run_times": {"this_property": ["r²SCAN single point with electric field gradients (6 atoms, 5,040 k-points): 30 s on 4 vCPUs (Intel Xeon).", "r²SCAN single point with electric field gradients on a coarser k-mesh as a check (6 atoms, 2,750 k-points): 46 s on 4 vCPUs (Intel Xeon).", "r²SCAN single point (6 atoms, 1,440 k-points): 23 s on 4 vCPUs (AMD EPYC).", "Together these used 6.6 vCPU-minutes."]}}